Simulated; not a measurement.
{"formula": "Ag2PtF8", "space_group": "C2/m", "property": "relaxed structure and formation energy", "method": {"name": "r²SCAN", "program": "our DFT code", "known_error": "On oxides and halides in our tests, it missed measured formation enthalpies by 0.07 eV per atom and volumes by 1% on average. Its competing phases and elements may have used any of our builds. Put on one zero, their energies agreed within 0.13 meV per atom in nine of ten, but about one magnetic run in fifty ended in another state."}, "notes": ["DFT took every step of the relaxation. No distortion of lower symmetry was looked for, except any that an order of spins or orbitals brings, so the crystal may be unstable against one.", "The values with spin–orbit coupling rest on a further run, with no atom moved and the spins started along c. All the others leave it out. In our tests on six compounds, our DFT code and VASP differed by 0.01 eV per atom on average in the coupling's effect on the formation energy.", "The hull is built from a list of measured and predicted phases of these elements, in the same method. Most of those were relaxed by a learned potential and then loosely by DFT, which in a few left the potential's cell as it was.", "In our tests the cohesive energies of 22 transition metals missed by 0.4 eV per atom on average, and a compound carries its elements' errors in proportion.", "A label such as F1 counts that element's sites, in the structure's order.", "The formation energy is relative to fcc Ag, fcc Pt and F₂ molecules.", "Our list of phases has no other structure of this formula, so none was compared.", "Its gap is called direct or indirect in the zone of the magnetic cell, which is twice as large as the crystal's primitive cell and folds its bands.", "r²SCAN can choose the wrong magnetic order, or give one to a crystal that really has none."], "caution": "Some of these results are doubtful; see the notes after them.", "values": {"formation_energy_eV_per_atom": -1.396, "energy_above_hull_meV_per_atom": 42, "cohesive_energy_eV_per_atom": 3.07, "band_gap_eV": 0.43, "gap_is_direct": false, "least_direct_gap_eV": 0.68, "density_g_per_cm3": 6.19, "volume_Å3_per_atom": 13.72, "magnetic_order": "antiferromagnetic", "kind_of_order_is_decided_in_this_method": true, "net_moment_μB_per_formula_unit": 0.0, "formation_energy_with_spin_orbit_eV_per_atom": -1.411, "band_gap_with_spin_orbit_eV": 0.37, "dimensions_of_bonding": 3, "is_polar": false, "nearest_neighbours_Å": {"Pt–F": 1.94, "Ag–F": 2.04}, "neighbours": {"Ag": "6 F at 2.04 to 2.38 Å [AgF₆ octahedron, uneven bonds, angles 74 to 104°]", "Pt": "6 F at 1.94 Å [PtF₆ octahedron]", "F1": "1 Pt at 1.94 Å and 1 Ag at 2.10 Å (Pt–F–Ag 128°)", "F2": "3 Ag (1 at 2.04, 1 at 2.36 and 1 at 2.38 Å)", "F3": "1 Pt at 1.94 Å and 1 Ag at 2.30 Å (Pt–F–Ag 140°)"}, "shortest_distances_of_other_pairs_Å": {"Ag–Ag": 3.36, "Ag–Pt": 3.63}, "lowest_mixture_of_other_formulas": [{"formula": "AgPtF6", "space_group": "P-1", "share_of_atoms": 0.727, "formation_energy_eV_per_atom": -1.478, "structure_is_from": "the Materials Project"}, {"formula": "AgF2", "space_group": "Pbca", "share_of_atoms": 0.273, "formation_energy_eV_per_atom": -1.328, "structure_is_from": "the Materials Project"}], "energy_above_that_mixture_meV_per_atom": 42}, "structure": {"cell": {"a": 9.075, "b": 7.23, "c": 4.634, "beta": 83.16}, "sites": [["Ag", "4i", 0.3592, 0, 0.2701], ["Pt", "2a", 0, 0, 0], ["F", "4i", 0.126, 0, 0.3096], ["F", "4i", 0.415, 0, 0.754], ["F", "8j", 0.132, 0.1856, 0.809]], "relaxed_in": "r²SCAN", "before_relaxation": {"source": "a calculated one from the Alexandria database", "space_group": "C2/m", "cell": {"a": 9.93, "b": 7.558, "c": 4.438, "beta": 92.37}, "sites": [["Ag", "4i", 0.3752, 0, 0.2266], ["Pt", "2a", 0, 0, 0], ["F", "4i", 0.1547, 0, 0.2877], ["F", "4i", 0.3954, 0, 0.7287], ["F", "8j", 0.0963, 0.1833, 0.7856]]}}, "notes_on_the_results": {"notes": ["Through its 6 F, Ag shares edges with 2 Ag, and corners with 2 Ag (Ag–F–Ag 155°) and 3 Pt. Through its 6 F, Pt shares corners with 6 Ag.", "Started from a learned potential's guess instead, DFT relaxes the crystal into another form, which isn't clearly lower.", "Without a U, the gap in r²SCAN of a compound with moments on an open d shell can be several times too narrow."]}, "run_times": {"relaxation_and_ground_state": ["The learned potential PET-MAD, first guess at the structure, which DFT may not use (11 atoms): 9 s on 4 vCPUs (AMD EPYC).", "Our DFT code, r²SCAN single point, 6 runs (11 atoms): from 9 s (192 k-points, light settings) to 14 s (54 k-points, spin-polarised) on 4 vCPUs (AMD EPYC), summing to 62 s.", "Our DFT code, r²SCAN single point, 33 runs: from 7 s (11 atoms, 192 k-points, spin-polarised, light settings) to 48 s (22 atoms, 320 k-points, spin-polarised) on 16 vCPUs (AMD EPYC), summing to 7.3 min.", "Our DFT code, r²SCAN relaxation, 6 runs: from 8 s (11 atoms, 105 k-points, spin-polarised, 2 steps) to 85 s (22 atoms, 294 k-points, spin-polarised, 9 steps) on 16 vCPUs (AMD EPYC), summing to 2.8 min.", "Our DFT code, r²SCAN single point with band energies, 3 runs (22 atoms, spin-polarised): from 13 s (48 k-points, bands at 14 k-points) to 88 s (320 k-points, bands at 232 k-points) on 16 vCPUs (AMD EPYC), summing to 2.7 min.", "Our DFT code, r²SCAN+SOC single point with band energies (22 atoms, 48 k-points, bands at 14 k-points): 3.5 min on 16 vCPUs (AMD EPYC).", "Together these used 4.4 vCPU-hours."]}}